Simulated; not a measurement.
{"formula": "YAu8Ga2", "space_group": "C2/m", "property": "Mössbauer parameters", "of": {"nucleus": "197Au"}, "method": {"name": "r²SCAN", "program": "dft", "known_error": "Those of linear gold(I) were 11 to 38% too small, and those of square-planar gold(III) up to 1.9 mm/s off, most of all where the measured one is near zero."}, "notes": ["Spin–orbit coupling is left out, which can move the gradients at and beside Au. In our tests it moved some heavy elements' by next to nothing, and Bi's in Bi₂Se₃ by over half.", "Where the asymmetry is near 1, the signs and Vzz's axis say little.", "The line was fitted to shifts from −1.47 to +2.45 mm/s, so one outside that range may be further off."], "structure": {"cell": {"a": 14.143, "b": 4.226, "c": 7.806, "beta": 119.08}, "sites": [["Y", "2a", 0, 0, 0], ["Au", "4i", 0.097, 0, 0.4701], ["Au", "4i", 0.1831, 0, 0.8946], ["Au", "4i", 0.3344, 0, 0.7057], ["Au", "4i", 0.4594, 0, 0.2535], ["Ga", "4i", 0.2793, 0, 0.293]], "relaxed_in": "r²SCAN", "starting_structure": "a calculated one from the Alexandria database"}, "values": {"sites": {"Au1": {"isomer_shift_mm_per_s": null, "quadrupole_splitting_mm_per_s": 0.57, "Vzz_1e21_V_per_m2": 5.03, "asymmetry": 0.61, "Vzz_axis": "at 85° to its shortest bond (to Ga)"}, "Au2": {"isomer_shift_mm_per_s": null, "quadrupole_splitting_mm_per_s": 1.65, "Vzz_1e21_V_per_m2": 15.4, "asymmetry": 0.22, "Vzz_axis": "at 58° to its shortest bond (to Ga)"}, "Au3": {"isomer_shift_mm_per_s": null, "quadrupole_splitting_mm_per_s": -2.14, "Vzz_1e21_V_per_m2": -17.8, "asymmetry": 0.93, "Vzz_axis": "towards a neighbouring Au"}, "Au4": {"isomer_shift_mm_per_s": null, "quadrupole_splitting_mm_per_s": 2.69, "Vzz_1e21_V_per_m2": 25.3, "asymmetry": 0.17, "Vzz_axis": "at 64° to its shortest bond (to Ga)"}}}, "ground_state": {"method": "r²SCAN", "program": "dft", "energy_above_hull_meV_per_atom": 39, "magnetic_order": "none"}, "notes_on_the_results": {"notes": ["The parameters are for atoms at rest. Velocities are for the γ ray of 77.3 keV. The splitting has the sign of eQVzz, for the ground level's tabulated quadrupole moment Q of +547 mb (Stone, IAEA, INDC(NDS)-0833, 2021). A site's number counts its element's sites in the structure's order.", "At Au1 the isomer shift comes out as +0.44 mm/s.", "At Au2 the isomer shift comes out as +1.93 mm/s.", "At Au3 the isomer shift comes out as +2.97 mm/s.", "At Au4 the isomer shift comes out as +2.04 mm/s.", "By Löwdin's projections in the DFT code, Au2's d orbitals hold 9.66 electrons, and dxy + dx²−y² − (dxz + dyz)/2 − dz² is 0.00, with z along the axis of Vzz; Au3's d orbitals hold 9.65 electrons, and dxy + dx²−y² − (dxz + dyz)/2 − dz² is +0.01, with z along the axis of Vzz; Au4's d orbitals hold 9.68 electrons, and dxy + dx²−y² − (dxz + dyz)/2 − dz² is −0.04, with z along the axis of Vzz. These counts move charge from anions to cations, so they compare only between sites with like neighbours, and to about 0.03 electron. A positive imbalance makes Vzz more positive, but uneven p orbitals, which aren't counted, often outweigh it.", "The isomer shift is against a source in Pt, from the density at the nucleus by a straight line that is fitted to the measured shifts of 12 sites. It misses those by nearly a fifth of their range, so the shift isn't given as a value."]}, "run_times": {"this_property": ["r²SCAN single point with electric field gradients (11 atoms, 960 k-points): 29 s on 16 vCPUs (Intel Xeon).", "r²SCAN single point with electric field gradients on a coarser k-mesh as a check (11 atoms, 480 k-points): 2.0 min on 4 vCPUs (Intel Xeon).", "r²SCAN single point (11 atoms, 480 k-points): 18 s on 16 vCPUs (AMD EPYC).", "Together these used 21 vCPU-minutes."]}}